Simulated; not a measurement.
{"formula": "Dy3AgGeS7", "space_group": "P6_3", "property": "point defect", "of": {"defect": "Ag on Dy's site"}, "method": {"name": "DD-RSH-CAM supercell at one k-point, with the atoms held where r²SCAN left them after a search in PBEsol, and corrected for its size", "program": "VASP 6.6.1, with our DFT code for the band gap and the permittivities, and pydefect 0.10.1 for the correction"}, "notes": ["Charges from 0 to −4 were calculated, in a supercell of 48 atoms whose images lie 10.0 Å apart. There, at one mean-value k-point, away from Γ, VASP relaxed 17 defect structures with PBEsol, and then, with r²SCAN, the best at each charge that the defect held. A relaxation stops, often at its first step in the second functional, once it is predicted to gain under 4 meV more in the first or 8 meV in the second, and that gain is counted. One that runs out of steps may have up to 50 meV left. The size correction (after Kumagai and Oba) uses a static permittivity of 15.8 to 16.3 by axis.", "Only the nearest neighbours are listed, so longer bonds may be left out.", "The remaining notes are on the crystal's structure and ground state.", "Dy is calculated as trivalent, with its 4f electrons held in the core, so their moment and levels are left out. Its PAW file is pslibrary's, regenerated with an added f projector that was set by agreement with VASP.", "r²SCAN puts Cu's and Ag's filled d levels too high, so such a compound's gap is typically 0.6 to 1.1 eV too narrow, and can close."], "values": {"host_band_gap_eV": 3.15, "stable_charges": null, "transition_levels": [{"charges": "0/-1", "above_valence_band_eV": null, "below_conduction_band_eV": null}, {"charges": "-1/-2", "above_valence_band_eV": null, "below_conduction_band_eV": null}, {"charges": "-2/-4", "above_valence_band_eV": null, "below_conduction_band_eV": null}]}, "structure": {"cell": {"a": 9.981, "c": 5.774}, "sites": [["Ag", "2a", 0, 0, 0], ["Dy", "6c", 0.1332, 0.361, 0.3978], ["Ge", "2b", "1/3", "2/3", 0.813], ["S", "2b", "1/3", "2/3", 0.1919], ["S", "6c", 0.107, 0.275, 0.9366], ["S", "6c", 0.1016, 0.5807, 0.6514]], "relaxed_in": "r²SCAN", "starting_structure": "a guess, made by putting other elements into another crystal's structure, and relaxing or resizing it with learned potentials"}, "ground_state": {"method": "r²SCAN", "program": "our DFT code", "energy_above_hull_meV_per_atom": 10, "magnetic_order_without_4f_moments": "none"}, "notes_on_the_results": {"notes": ["VASP then ran DD-RSH-CAM on four of the defect's structures and on the perfect cell, with the atoms held. Those are the states that were stable in r²SCAN or might become so, with any other spin that lay lowest in PBEsol but that neither of the two could hold, and the hybrid hasn't tested any other charge. The valence-band top is the perfect cell's highest level, moved by r²SCAN's step from its k-point to the true top, and the gap of 3.2 eV is DD-RSH-CAM's by our DFT code. The 4f electrons of Dy are held in the core, so any band edge, level or trapping that they would bring is left out. DD-RSH-CAM's share of exact exchange falls from 100% at short range to 14% at long range, which is the inverse of the crystal's electronic permittivity, and is half way between at 0.4 Å.", "As the Fermi level rises through the gap, the defect's charge seems to go from 0 to −1, then −2, then −4. (0/−1) isn't settled, and came out 0.49 eV above the valence-band top and 2.67 eV below the conduction-band bottom. (−1/−2) isn't settled, and came out 0.79 eV above the valence-band top and 2.36 eV below the conduction-band bottom. (−2/−4) isn't settled: at a charge of −3, not every starting structure settled in the search for a distortion that traps its hole. Whatever that state's energy, the charges −2 and −4 cross 2.95 eV above the valence-band top and 0.20 eV below the conduction-band bottom. The charge of −2 may not be stable at all, since the state at a charge of −3 may lie lower. No positive state was found to be stable in the gap.", "Counting from the valence-band top, the study from r²SCAN's energies, in HSE06's gap of 2.9 eV, has (0/−1) at 0.64 eV; (−1/−2) at 0.98 eV; (−2/−4) unsettled at 2.73 eV. That puts (0/−1) 2.28 eV and (−1/−2) 1.95 eV below HSE06's conduction-band bottom. Not all of that study's levels are settled.", "At a charge of −2, it has 5 S at 2.64 to 2.96 Å and 1 Ag at 3.06 Å, where Dy had 8 S at 2.77 to 3.20 Å and 1 Ag at 3.21 Å (of which 3 S are now 3.28 to 3.74 Å away), and lies 0.4 Å off the site. At a charge of −1, with one unpaired electron and 69% of the atoms' spin on two Ag and four S, it has 4 S at 2.49 to 2.94 Å and 1 Ag at 2.96 Å, where Dy had 8 S at 2.77 to 3.20 Å and 1 Ag at 3.21 Å (of which 4 S are now 3.25 to 3.86 Å away), and lies 0.9 Å off the site. At a charge of −4, it has 6 S at 2.63 to 3.21 Å and 1 Ag at 3.02 Å, where Dy had 8 S at 2.77 to 3.20 Å and 1 Ag at 3.21 Å (of which 2 S are now 3.29 to 3.67 Å away), and lies 0.3 Å off the site. At a charge of 0, it has 4 S at 2.43 to 2.96 Å and 1 Ag at 2.84 Å, where Dy had 8 S at 2.77 to 3.20 Å and 1 Ag at 3.21 Å (of which 4 S are now 3.27 to 3.82 Å away), and lies 0.9 Å off the site, and one Ag atom has moved 0.8 Å towards the defect's site.", "Where Ag has a partly filled d or f shell, its levels are less sure, since its structures and spins come from semilocal functionals, and a hybrid too can misplace such a shell. No run was made at a positive charge, since the search stops where PBEsol shows no level of the defect's own for more holes, so such a state isn't ruled out. Not every starting structure settled in the search for a distortion that traps a hole at a charge of −4, so a lower state at a charge of −3 may have been missed."], "on_the_method": {"known_error": "This sort of defect wasn't checked systematically, but donors' levels deeper than 0.1 eV were 0.4 eV from measured ones on average, and anion vacancies' 0.2 eV."}}, "run_times": {"this_property": ["Our DFT code, r²SCAN DFPT permittivity and Born charges with their ground state (24 atoms, 45 k-points, 288-point k-mesh for the field's response in a reduced basis): 14 min on 16 vCPUs (Intel Xeon).", "Our DFT code, RPA@r²SCAN dielectric matrix at one q-point with its ground state (24 atoms, 2 k-points, 2,078 empty bands, 150 eV screening cutoff): 3.2 min on 16 vCPUs (Intel Xeon).", "Our DFT code, DD-RSH-CAM single point (24 atoms, 36 k-points): 2.5 min on 16 vCPUs (AMD EPYC).", "Our DFT code, DD-RSH-CAM's screened stand-in single point with band energies (24 atoms, 36 k-points, bands at 4 k-points): 8.2 min on 16 vCPUs (Intel Xeon).", "Our DFT code, r²SCAN single point (24 atoms, 36 k-points): 14 s on 4 vCPUs (AMD EPYC).", "Our DFT code, HSE06 single point with band energies (24 atoms, 36 k-points, bands at 4 k-points): 11 min on 16 vCPUs (Intel Xeon).", "Our DFT code, r²SCAN single point with band energies (24 atoms, 45 k-points, bands at 4 k-points): 22 s on 4 vCPUs (AMD EPYC).", "Our DFT code, r²SCAN DFPT Γ-point phonons, permittivity and Born charges with their ground state (24 atoms, 45 k-points, 288-point k-mesh for the field's response in a reduced basis): 26 min on 16 vCPUs (Intel Xeon).", "pydefect, finite-size charge corrections, 20 runs: 2 to 3 s each on 4 vCPUs (AMD EPYC), summing to 51 s.", "Its runs, timed or not, include those on the perfect crystal, and the semilocal search for the defect's structures."]}}